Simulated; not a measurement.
{"material": "amorphous SiO₂/largely crystalline HfO₂ with an oxide layer of 75% Al and 25% Te", "family": "dipole layers between amorphous silica and largely crystalline hafnia", "design": {"dopant": "Al", "codopant": "Te", "share": 25}, "added_cations_1e14_per_cm2": {"Al": 5.44, "Te": 1.81}, "method": "Learned potentials made this structure. NEP89 quenched the two films, and PET-MAD relaxed them, and then, with every mass set to 25 u, melted the middle of the stack at 5000 K, held it at 3200 K for 4.5 ps, cooled it to 1400 K in 9 ps and then to 100 K, and relaxed it. r²SCAN at 500 eV (PAW, Γ point, dipole correction) then relaxed it for up to 12 steps, towards 0.12 eV/Å. Atoms tagged 0 stayed where the potentials put them, and those tagged 2 moved as one body. The undoped stacks' and crystalline oxides' values were calculated beforehand in the DFT code, with the same PAW files. A threshold shift is the vacuum step of a blank, which is the same stack with a layer of HfO₂, less this stack's.", "check_against_measurements": "This method missed its check: for six elements, differences between mean shifts were 0.32 V off, where 0.25 was allowed and predicting no change gives 0.44. That supports a large change's direction, and not its size. The other quantities are unchecked. Measured with Al alone, in other stacks: +40 mV for each 10¹⁴/cm² (Suarez-Segovia et al., IEEE Electron Device Letters), and +0.12 V for 0.56 nm of its oxide (Zheng et al., IEEE Transactions on Electron Devices, 2022). No measured shift was compared for Te.", "limits": "There is no silicon channel, gate metal or fixed charge, and the layer was put at the interface by hand. The potentials have no explicit long-range electrostatics. PET-MAD's energies favour large dipoles more than r²SCAN's do, so it probably exaggerates differences between layers. The slab's free faces can set its gap. The melt's height is fixed by an assumed volume for each oxide, which the added thickness mostly repeats.", "note": "This is one small glass. Its step scatters from glass to glass by 0.6 to 1.2 V, depending on the layer, so only the mean of many is a prediction. A state's shares are as the DFT code divides it among the atoms, and another division would give other shares.", "zero_of_the_shifts": "The blank only adds HfO₂ to HfO₂, which should shift nothing, yet its vacuum step lies 0.26 ± 0.05 V from that of the stack with no layer, for an unknown cause. So the zero of these shifts is unsure by about that much, and those from the blank were mostly more negative than the measured ones. This layer's mean shift is negative from the blank and positive from the stack with no layer, so the calculation doesn't show which way it moves a threshold.", "threshold_shift_of_all_cells_V": {"mean": -0.056, "standard_error": 0.079, "cells": 127, "mean_from_the_stack_with_no_layer": 0.21}, "r2SCAN": {"vacuum_step_hafnia_less_silica_eV": -0.493, "slab_gap_eV": 3.201, "highest_filled_state_shares": {"O": 0.95, "Si": 0.0, "Hf": 0.04, "Te": 0.0, "Al": 0.0}, "lowest_empty_state_shares": {"O": 0.47, "Si": 0.01, "Hf": 0.01, "Te": 0.5, "Al": 0.02}, "threshold_shift_V": -0.281, "largest_force_left_eV_per_angstrom": 0.083, "dopants": {"Al": {"effective_coordination_number": 3.84, "oxygen_bond_angstrom": 1.777, "share_of_its_oxygens_on_Si": 0.25, "share_of_its_oxygens_on_Hf": 0.65}, "Te": {"effective_coordination_number": 2.97, "oxygen_bond_angstrom": 1.875, "share_of_its_oxygens_on_Si": 0.17, "share_of_its_oxygens_on_Hf": 0.33}}, "Si_O_Si_bridges": 45, "oxygens_on_one_Si": 6, "O_O_bonds": 0}, "structure_from_the_learned_potentials": {"cell_angstrom": [10.5, 10.5, 29.0], "elements": "O O O O O O Si O O O O Si O Si O O O O O O Si Si O O O Si O O Si Si O O Si O O O Si Si O O O Si O Si O Si O O O O O Si Si Si O O Si Si O Si O Si O Si O O O Si O O O Si O O O Hf O O O Hf Hf Hf O O O Hf Hf O O O O O O O O O O O Hf O O Hf O Hf O Hf O O Hf Hf O O Hf O O Hf Hf Hf O O O O O Hf Hf Hf O O O O O O Hf O O O Hf Hf O O Hf Hf O O Te O Al O O Al Al Te O O O Al O O O O O Al O O Al", "tags": "100011010110110101000100011010111101001101001011100110001101101100100010121122221211212212122221111112212112212121122112222121111212211211122212111111111111111111111", "positions_angstrom": [[0.38, 5.291, 13.387], [0.661, 9.747, 8.271], [6.392, 0.08, 6.006], [7.056, 6.276, 7.896], [9.118, 1.325, 12.021], [6.616, 4.311, 9.69], [3.548, 4.322, 8.518], [0.959, 0.754, 13.036], [1.014, 5.761, 5.648], [6.803, 7.964, 10.988], [2.819, 8.859, 17.729], [2.032, 4.522, 5.947], [2.133, 8.915, 10.496], [6.409, 9.284, 10.068], [0.21, 8.219, 6.153], [8.605, 2.037, 9.547], [8.786, 9.761, 6.996], [3.57, 5.389, 9.713], [6.623, 9.384, 8.42], [3.448, 2.837, 9.165], [7.683, 5.137, 8.827], [3.358, 9.984, 10.501], [4.848, 4.446, 7.549], [6.923, 8.059, 6.071], [3.56, 4.6, 5.295], [10.176, 6.524, 9.652], [4.839, 3.989, 11.589], [0.083, 6.417, 8.06], [0.706, 9.418, 9.854], [8.781, 2.547, 8.02], [4.627, 6.605, 11.764], [2.535, 4.888, 12.119], [2.539, 0.553, 13.3], [3.278, 0.428, 11.836], [0.452, 0.403, 5.893], [0.599, 3.062, 11.706], [10.4, 6.648, 6.449], [6.131, 1.59, 6.574], [0.523, 5.574, 10.674], [6.281, 7.365, 13.665], [1.228, 3.154, 5.498], [0.941, 4.684, 11.982], [7.602, 1.926, 7.133], [0.953, 1.858, 6.459], [10.239, 8.114, 10.097], [5.069, 4.354, 5.942], [8.679, 5.943, 9.815], [4.831, 9.381, 10.402], [7.036, 2.642, 11.628], [2.431, 1.623, 7.069], [10.278, 2.245, 7.513], [0.213, 1.45, 11.776], [7.944, 1.496, 10.916], [3.51, 1.493, 8.261], [5.62, 2.829, 5.622], [5.017, 1.381, 7.727], [6.207, 6.897, 12.125], [6.41, 4.091, 11.284], [8.871, 6.285, 5.963], [3.857, 5.253, 11.307], [0.437, 0.401, 10.528], [7.275, 6.494, 6.304], [6.97, 5.43, 12.024], [0.529, 6.036, 14.873], [2.263, 4.556, 7.559], [8.531, 4.134, 7.888], [7.164, 0.101, 10.688], [10.399, 9.663, 6.826], [6.222, 5.468, 5.549], [3.064, 0.186, 9.07], [2.957, 9.594, 14.085], [7.186, 9.444, 6.885], [9.589, 3.726, 17.816], [4.046, 10.167, 23.692], [3.966, 6.636, 20.097], [9.285, 7.981, 19.51], [9.282, 2.52, 21.691], [7.542, 7.727, 23.647], [7.548, 10.17, 23.695], [5.794, 3.768, 23.275], [5.887, 2.697, 19.512], [7.545, 1.11, 22.17], [5.794, 9.184, 18.052], [7.594, 1.345, 19.993], [4.044, 2.474, 23.642], [0.596, 0.096, 17.812], [4.048, 6.354, 22.169], [9.295, 10.49, 21.881], [0.479, 4.812, 15.978], [4.043, 4.918, 23.7], [0.815, 9.485, 16.237], [2.288, 2.514, 21.69], [0.549, 4.914, 23.705], [9.29, 7.768, 21.689], [5.797, 10.491, 21.878], [4.97, 5.328, 15.679], [8.815, 8.871, 17.572], [5.541, 6.257, 18.265], [2.273, 2.601, 19.594], [6.158, 3.836, 17.531], [0.478, 3.883, 19.962], [5.798, 9.019, 23.267], [5.791, 2.518, 21.687], [3.857, 4.947, 17.776], [7.544, 4.919, 23.704], [9.343, 2.569, 19.547], [2.439, 1.12, 18.048], [0.539, 2.472, 23.645], [9.292, 3.769, 23.279], [5.695, 7.839, 19.592], [5.797, 5.238, 21.885], [4.031, 1.366, 20.047], [7.545, 6.358, 22.175], [2.3, 6.341, 18.017], [4.009, 9.12, 19.94], [2.299, 9.016, 23.268], [0.549, 6.352, 22.172], [7.492, 10.442, 18.265], [2.061, 3.878, 18.043], [2.304, 7.763, 21.683], [7.538, 2.476, 23.648], [4.052, 7.725, 23.64], [9.297, 5.242, 21.893], [2.376, 7.824, 19.513], [4.045, 1.105, 22.167], [0.555, 5.18, 18.434], [0.542, 6.623, 19.991], [7.526, 6.597, 19.913], [9.305, 1.032, 18.064], [0.554, 7.722, 23.639], [5.809, 1.207, 18.194], [2.297, 5.236, 21.882], [9.296, 9.021, 23.273], [0.594, 1.353, 19.95], [0.962, 1.892, 16.244], [0.547, 10.163, 23.698], [7.364, 5.384, 18.216], [4.164, 10.442, 18.448], [4.165, 3.836, 19.42], [2.293, 10.488, 21.879], [0.544, 1.104, 22.172], [2.295, 3.768, 23.275], [0.523, 9.089, 19.241], [5.798, 7.767, 21.683], [7.714, 1.467, 14.666], [7.314, 0.293, 16.074], [5.85, 6.8, 15.306], [7.636, 9.133, 19.832], [7.292, 6.671, 16.344], [8.861, 7.451, 16.507], [2.754, 1.84, 16.09], [4.744, 9.832, 14.863], [3.983, 0.304, 16.288], [9.783, 7.028, 15.132], [1.868, 6.916, 15.183], [10.3, 3.187, 16.25], [3.08, 1.665, 14.296], [9.322, 6.419, 17.988], [4.613, 8.139, 15.654], [8.907, 2.753, 15.284], [6.205, 2.591, 14.762], [5.432, 3.633, 15.901], [3.839, 3.189, 16.477], [7.607, 3.882, 19.611], [2.116, 8.338, 16.149]]}, "structure_after_r2SCAN": {"cell_angstrom": [10.5, 10.5, 29.0], "elements": "O O O O O O Si O O O O Si O Si O O O O O O Si Si O O O Si O O Si Si O O Si O O O Si Si O O O Si O Si O Si O O O O O Si Si Si O O Si Si O Si O Si O Si O O O Si O O O Si O O O Hf O O O Hf Hf Hf O O O Hf Hf O O O O O O O O O O O Hf O O Hf O Hf O Hf O O Hf Hf O O Hf O O Hf Hf Hf O O O O O Hf Hf Hf O O O O O O Hf O O O Hf Hf O O Hf Hf O O Te O Al O O Al Al Te O O O Al O O O O O Al O O Al", "tags": "100011010110110101000100011010111101001101001011100110001101101100100010121122221211212212122221111112212112212121122112222121111212211211122212111111111111111111111", "positions_angstrom": [[0.279, 5.134, 13.18], [0.661, 9.747, 8.271], [6.392, 0.08, 6.006], [7.056, 6.276, 7.896], [9.119, 1.317, 11.965], [6.604, 4.305, 9.665], [3.548, 4.322, 8.518], [0.904, 0.642, 12.966], [1.014, 5.761, 5.648], [6.81, 7.922, 10.909], [2.868, 8.716, 17.394], [2.032, 4.522, 5.947], [2.144, 8.876, 10.463], [6.4, 9.266, 10.052], [0.21, 8.219, 6.153], [8.605, 2.01, 9.524], [8.786, 9.761, 6.996], [3.583, 5.401, 9.695], [6.623, 9.384, 8.42], [3.448, 2.837, 9.165], [7.683, 5.137, 8.827], [3.354, 9.96, 10.474], [4.848, 4.446, 7.549], [6.923, 8.059, 6.071], [3.56, 4.6, 5.295], [10.179, 6.484, 9.637], [4.833, 3.964, 11.559], [0.083, 6.417, 8.06], [0.708, 9.361, 9.839], [8.781, 2.547, 8.02], [4.637, 6.579, 11.743], [2.526, 4.847, 12.064], [2.49, 0.492, 13.208], [3.241, 0.453, 11.751], [0.452, 0.403, 5.893], [0.657, 2.956, 11.555], [10.4, 6.648, 6.449], [6.131, 1.59, 6.574], [0.568, 5.461, 10.525], [6.325, 7.396, 13.57], [1.228, 3.154, 5.498], [0.956, 4.572, 11.835], [7.602, 1.926, 7.133], [0.953, 1.858, 6.459], [10.251, 8.06, 10.099], [5.069, 4.354, 5.942], [8.677, 5.926, 9.825], [4.83, 9.361, 10.405], [7.027, 2.616, 11.58], [2.431, 1.623, 7.069], [10.278, 2.245, 7.513], [0.211, 1.38, 11.71], [7.933, 1.471, 10.879], [3.51, 1.493, 8.261], [5.62, 2.829, 5.622], [5.017, 1.381, 7.727], [6.227, 6.872, 12.058], [6.4, 4.066, 11.258], [8.871, 6.285, 5.963], [3.859, 5.234, 11.289], [0.397, 0.333, 10.476], [7.275, 6.494, 6.304], [6.971, 5.396, 11.998], [0.498, 5.933, 14.613], [2.263, 4.556, 7.559], [8.531, 4.134, 7.888], [7.156, 0.074, 10.686], [10.399, 9.663, 6.826], [6.222, 5.468, 5.549], [3.064, 0.186, 9.07], [2.956, 9.51, 13.886], [7.186, 9.444, 6.885], [9.427, 3.681, 17.478], [4.069, 9.946, 23.306], [3.949, 6.377, 19.642], [9.325, 7.826, 19.165], [9.305, 2.3, 21.304], [7.565, 7.506, 23.26], [7.571, 9.949, 23.308], [5.816, 3.547, 22.888], [5.909, 2.526, 19.16], [7.568, 0.889, 21.783], [5.83, 8.995, 17.669], [7.619, 1.142, 19.631], [4.066, 2.254, 23.255], [0.568, -0.03, 17.46], [4.071, 6.134, 21.782], [9.318, 10.27, 21.494], [0.422, 4.712, 15.728], [4.065, 4.697, 23.314], [0.909, 9.38, 15.894], [2.311, 2.293, 21.303], [0.571, 4.693, 23.318], [9.313, 7.547, 21.303], [5.82, 10.271, 21.491], [4.968, 5.203, 15.442], [8.879, 8.784, 17.222], [5.645, 6.06, 17.937], [2.29, 2.428, 19.235], [6.264, 3.64, 17.213], [0.446, 3.689, 19.571], [5.82, 8.799, 22.88], [5.814, 2.297, 21.3], [3.89, 4.884, 17.566], [7.566, 4.698, 23.318], [9.33, 2.411, 19.19], [2.473, 0.973, 17.66], [0.561, 2.251, 23.259], [9.315, 3.548, 22.893], [5.756, 7.654, 19.21], [5.82, 5.018, 21.498], [4.022, 1.158, 19.677], [7.568, 6.137, 21.788], [2.272, 6.24, 17.606], [4.07, 8.901, 19.591], [2.322, 8.796, 22.881], [0.572, 6.131, 21.786], [7.505, 10.288, 17.922], [2.092, 3.777, 17.763], [2.327, 7.543, 21.296], [7.56, 2.255, 23.261], [4.075, 7.504, 23.254], [9.319, 5.021, 21.506], [2.392, 7.67, 19.14], [4.068, 0.885, 21.781], [0.564, 5.041, 18.075], [0.569, 6.442, 19.628], [7.608, 6.398, 19.558], [9.28, 0.93, 17.68], [0.576, 7.502, 23.252], [5.828, 1.028, 17.862], [2.32, 5.015, 21.496], [9.319, 8.8, 22.886], [0.613, 1.157, 19.544], [0.886, 1.842, 16.045], [0.569, 9.942, 23.311], [7.496, 5.159, 17.895], [4.197, 10.254, 18.103], [4.197, 3.638, 19.114], [2.316, 10.267, 21.492], [0.567, 0.883, 21.785], [2.317, 3.547, 22.888], [0.558, 8.926, 18.882], [5.821, 7.546, 21.296], [7.629, 1.33, 14.362], [7.29, 0.145, 15.758], [5.825, 6.69, 15.147], [7.638, 8.934, 19.467], [7.319, 6.54, 16.072], [8.863, 7.354, 16.186], [2.704, 1.792, 15.93], [4.772, 9.661, 14.592], [4.101, 0.184, 15.979], [9.772, 6.95, 14.807], [1.857, 6.785, 14.835], [10.18, 3.088, 15.942], [2.995, 1.633, 14.167], [9.376, 6.329, 17.629], [4.492, 7.978, 15.367], [8.843, 2.616, 14.924], [6.138, 2.456, 14.48], [5.416, 3.5, 15.652], [3.857, 3.082, 16.282], [7.614, 3.698, 19.353], [2.195, 8.199, 15.8]]}, "run_times": ["melt and quench of 2 cells with the learned potential PET-MAD, 64 runs (165 atoms): 1,908 to 4,987 s each on 4 vCPUs (AMD EPYC, Intel Xeon).", "r²SCAN relaxation, 128 runs (165 atoms): 108 to 736 s each on 16 vCPUs (AMD EPYC, Intel Xeon).", "HSE06 single point, 4 runs (165 atoms): 373 to 729 s each on 16 vCPUs (AMD EPYC, Intel Xeon)."]}